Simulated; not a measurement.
{"formula": "GaAlAs2", "space_group": "P-4m2", "property": "a dopant's or impurity's charge states, levels and formation energy", "of": {"defect": "interstitial Na"}, "series": ["Guests between the atoms in GaAlAs2 (P-4m2)", "Na between the atoms in different crystals"], "results": {"r²SCAN": {"method": {"name": "r²SCAN supercell at one k-point, searched from several starting structures in PBEsol, corrected for its size, and set against HSE06's band edges, with the energies of the states that are stable or nearly so from a larger supercell of 96 atoms at four k-points", "program": "VASP 6.6.1 for the supercells and the alignment of the band edges, and our DFT code for the host's permittivities, gap in HSE06 and competing phases, with our own scripts for the search, the relaxations and the size correction", "known_error": "As it's run here, against 10 measured levels of interstitials (all in Si or Ge), this method was 0.08 eV off on average, or 7% of the gap (18% at worst), where guessing mid-gap is 27% off. Any that it didn't find in the gap (2) count as at its edge. That passed our mark. The tests of the method as it's run here weren't blind: the calculation, and our rules for which values count, were refined after results on those cases had been seen, though nothing was fitted to them. Formation energies were checked only for 8 interstitial 3d metals in Si, and were 0.43 eV (16%) from measured ones on average, and mostly too low.", "formation_energies": "They are VASP's, all raised by 0.03 eV, which is our DFT code's difference from it on single points at a charge of +1, each with its own elements. That is because VASP's PAW files here are lighter."}, "values": {"host_band_gap_in_HSE06_eV": 1.85, "stable_charges": [1], "further_charges_may_be_stable": true, "transition_levels": [], "formation_energy_with_fermi_level_at_valence_band_top_eV": {"+1": 0.44}, "formation_energy_with_fermi_level_in_mid_gap_eV": 1.36, "growth_for_these_energies": {"favours_the_defect": "most", "chemical_potentials_from_elements_at_0_K_eV": {"Na": -0.63}, "in_equilibrium_with": ["solid NaGa₄ from the Materials Project", "solid GaAs from the Materials Project", "solid AlAs from the Materials Project", "solid Na₃Al₂As₃ (structure by analogy)"]}}, "bader_charges": {"method": "Bader's partition of r²SCAN's density in our DFT code, on VASP's structures and spins, in units of e. They are usually much smaller than formal charges.", "by_the_cell's_charge": {"+1": {"guest": 0.79, "nearest_neighbours": [{"element": "Ga", "count": 2, "mean_charge": 0.71, "in_the_perfect_crystal": 0.79}, {"element": "Al", "count": 2, "mean_charge": 2.05, "in_the_perfect_crystal": 2.11}, {"element": "As", "count": 6, "mean_charge": -1.46, "in_the_perfect_crystal": -1.45}]}, "−1": {"guest": 0.8, "nearest_neighbours": [{"element": "Ga", "count": 2, "mean_charge": 0.46, "in_the_perfect_crystal": 0.79}, {"element": "Al", "count": 2, "mean_charge": 2.07, "in_the_perfect_crystal": 2.11}, {"element": "As", "count": 6, "mean_charge": -1.55, "in_the_perfect_crystal": -1.45}]}}}, "second_code": {"method": "Our DFT code repeated the stable states in r²SCAN as single points on VASP's structures and spins, with its own PAW files and its own energies of the elements. It then searched each for a lower electronic state, with the spin free and the atoms held. The structures, the band edges, any change in a larger supercell and any hydrogen-like estimate are taken from the first calculation, so those aren't checked.", "formation_energy_from_the_elements_in_mid_gap": {"VASP_eV": 0.7, "dft_eV": 0.73, "difference_as_percent": 4.9}, "search_by_charge": {"+1": "It found no state more than 0.05 eV lower.", "−1": "It found no state more than 0.05 eV lower."}}}, "HSE06": {"method": {"name": "HSE06 supercell at one k-point, with the atoms relaxed from where r²SCAN left them after a search in PBEsol, and corrected for its size, with r²SCAN's changes of energy in a larger supercell of 96 atoms at four k-points", "program": "Our DFT code, after the semilocal runs in VASP 6.6.1, with our own scripts for the search, the relaxations and the size correction", "known_error": "As it's run here, against 9 measured levels of interstitials (all in Si or Ge), this method was 0.13 eV off on average, or 12% of the gap (28% at worst), where guessing mid-gap is 26% off. Any that it didn't find in the gap (2) count as at its edge. That missed our pass mark, since it lacked over a fifth of the levels. It gave no value for 1 more. The tests of the method as it's run here weren't blind: the calculation, and our rules for which values count, were refined after results on those cases had been seen, though nothing was fitted to them."}, "values": {"host_band_gap_eV": 1.85, "stable_charges": [1, 0], "further_charges_may_be_stable": true, "transition_levels": [{"charges": "+1/0", "rests_on": "a hydrogen-like model with r²SCAN's band mass", "above_valence_band_eV": 1.83, "below_conduction_band_eV": 0.02, "kind": "shallow donor"}]}, "second_code": {"method": "For a random sample, VASP repeated this study in HSE06 with its own PAW files, from the same structures of r²SCAN's, which it relaxed. It shares the host's gap, the step from the supercell's k-point to the valence-band top, the permittivity and r²SCAN's changes in a larger supercell. It tried only the spins that r²SCAN had, and made no search for a lower state.", "formation_energy_from_the_elements_in_mid_gap": {"dft_eV": 0.87, "VASP_eV": 0.88, "difference_as_percent": 0.9}, "result": "Neither code has a settled deep level."}}, "DD-RSH-CAM": {"method": {"name": "DD-RSH-CAM supercell at one k-point, with the atoms relaxed from where r²SCAN left them after a search in PBEsol, and corrected for its size, with r²SCAN's changes of energy in a larger supercell of 96 atoms at four k-points", "program": "Our DFT code, after the semilocal runs in VASP 6.6.1, with our own scripts for the search, the relaxations and the size correction", "known_error": "As it's run here, against 9 measured levels of interstitials (all in Si or Ge), this method was 0.23 eV off on average, or 20% of the gap (54% at worst), and mostly too high, where guessing mid-gap is 26% off. Any that it didn't find in the gap (2) count as at its edge. That missed our pass mark, since it lacked over a fifth of the levels. It gave no value for 1 more. The tests of the method as it's run here weren't blind: the calculation, and our rules for which values count, were refined after results on those cases had been seen, though nothing was fitted to them."}, "values": {"host_band_gap_eV": 2.01, "stable_charges": [1], "further_charges_may_be_stable": true, "transition_levels": []}, "second_code": {"method": "For a random sample, VASP repeated this study in DD-RSH-CAM with its own PAW files, from the same structures of r²SCAN's, which it relaxed. It shares the host's gap, the step from the supercell's k-point to the valence-band top, the permittivity and r²SCAN's changes in a larger supercell. It tried only the spins that r²SCAN had, and made no search for a lower state."}}}, "agreement": "The functionals r²SCAN, HSE06 and DD-RSH-CAM agree that this defect can turn positive (a donor level), but not on its charges: in r²SCAN and DD-RSH-CAM it is stable at a charge of +1; in HSE06 at +1 and 0. A level counts here however deep it is, and needn't dope the crystal. In r²SCAN and DD-RSH-CAM a state at a disputed charge isn't counted, so that difference may not be real. Further charges may be stable in each. No level has a value in two of them. These results aren't independent: the hybrids start from r²SCAN's structures and spins, or from each other's, and try no other charge, and r²SCAN takes HSE06's band edges.", "formation_energy_from_the_elements_in_mid_gap": {"about": "The guest comes from its element at 0 K, and any atom that it replaces returns to its own, so no compound limits their chemical potentials. The Fermi level is in the middle of HSE06's gap, and each method has its own lowest charge there. The elements have r²SCAN's structures and magnetic orders in each method, but for weak moments and moves worth under 0.05 eV, and any change that r²SCAN found in a larger supercell is added in each. Unless it's noted otherwise, the r²SCAN and rev-vdW-DF2 values are VASP's, shifted by our DFT code's difference from it on single points in r²SCAN. The HSE06 value comes from the same code and supercells as its levels, with no dispersion forces. The rev-vdW-DF2 value comes from single points in VASP on r²SCAN's structures and spins, at each charge within 0.5 eV of the lowest in r²SCAN. HSE06's and rev-vdW-DF2's formation energies haven't been checked against measurements.", "r²SCAN": {"program": "VASP, shifted towards our DFT code", "charge": 1, "energy_eV": 0.73}, "HSE06": {"program": "our DFT code", "charge": 1, "energy_eV": 0.87, "by_charge_with_fermi_level_at_valence_band_top_eV": {"+1": -0.06}}, "rev-vdW-DF2": {"program": "VASP, shifted towards our DFT code", "charge": 1, "energy_eV": 0.87}, "agreement": {"on_the_sign": "they agree", "spread_eV": 0.14, "spread_as_percent_of_the_mean_size": 17}}, "explaining_quantities": {"about": "These are for the first supercell, and the charges that came out stable, except those whose energy is only an estimate. Each functional relaxes from the last one's structure, and stops once it's predicted to gain under 8 meV more (16 in r²SCAN, after its first step), so distances may be a few hundredths of an Å off its own minimum, or still the last one's. One k-point can split bonds that should be equal, by as much as 6% for a soft centre in a narrow gap, and so a splitting of that size doesn't show a real distortion. A guest's move off its site may be false too. Orbitals are Kohn–Sham ones at the supercell's one k-point, which misses the band edges, and count from that functional's own valence-band top with no correction for the cell's charge, so they aren't transition levels. The nearest atoms needn't all be bonded.", "host_band_edges_on_r²SCAN's_structure_with_the_mean_potentials_aligned": {"r²SCAN": {"valence_band_top_eV": 0.0, "conduction_band_bottom_eV": 1.45}, "HSE06": {"valence_band_top_eV": -0.2, "conduction_band_bottom_eV": 1.65}}, "host_static_permittivity_in_r²SCAN_principal_values": [11.8, 11.8, 11.8], "r²SCAN": {"moments_and_shares": "within VASP's atomic spheres", "by_charge": {"+1": {"no_atom_moved_in_this_functional": true, "nearest_atoms_Å": {"Ga": [2.63, 2.64], "Al": [2.68, 2.69], "As": [2.81, 2.82, 2.84, 2.85, 2.85, 2.88]}, "largest_move_of_a_host_atom_Å": 0.21, "the_cell's_moment_μB": 0, "highest_filled_orbital": {"eV": -0.18, "percent_on_the_guest": 0}, "lowest_empty_orbital": {"eV": 1.98, "percent_on_the_guest": 0}}, "-1": {"is_settled": false, "nearest_atoms_Å": {"As": [2.66, 2.75, 2.78, 3.07, 3.07, 3.13], "Ga": [2.76, 2.96], "Al": [2.83, 2.84]}, "largest_move_of_a_host_atom_Å": 1.62, "the_cell's_moment_μB": 0, "highest_filled_orbital": {"eV": 0.78, "percent_on_the_guest": 1}, "lowest_empty_orbital": {"eV": 2.11, "percent_on_the_guest": 1}}}}, "HSE06": {"moments_and_shares": "Hirshfeld's and Voronoi's, in our DFT code", "by_charge": {"+1": {"nearest_atoms_Å": {"Ga": [2.62, 2.62], "Al": [2.67, 2.67], "As": [2.83, 2.83, 2.85, 2.86, 2.86, 2.89]}, "largest_move_of_a_host_atom_Å": 0.2, "the_cell's_moment_μB": 0, "highest_filled_orbital": {"eV": -0.22, "percent_on_the_guest": 0}, "lowest_empty_orbital": {"eV": 2.37, "percent_on_the_guest": 1}}}}, "DD-RSH-CAM": {"moments_and_shares": "Hirshfeld's and Voronoi's, in our DFT code", "by_charge": {"+1": {"no_atom_moved_in_this_functional": true, "nearest_atoms_Å": {"Ga": [2.63, 2.63], "Al": [2.68, 2.69], "As": [2.82, 2.82, 2.84, 2.85, 2.85, 2.88]}, "largest_move_of_a_host_atom_Å": 0.21, "the_cell's_moment_μB": 0, "highest_filled_orbital": {"eV": -0.22, "percent_on_the_guest": 0}, "lowest_empty_orbital": {"eV": 2.43, "percent_on_the_guest": 1}}, "-1": {"is_settled": false, "nearest_atoms_Å": {"As": [2.64, 2.75, 2.77, 3.06, 3.06, 3.13], "Ga": [2.77, 2.94], "Al": [2.84, 2.85]}, "largest_move_of_a_host_atom_Å": 1.61, "the_cell's_moment_μB": 0, "highest_filled_orbital": {"eV": 0.9, "percent_on_the_guest": 1}, "lowest_empty_orbital": {"eV": 2.52, "percent_on_the_guest": 2}}}}}, "structure": {"host": {"relaxed_in": "r²SCAN", "relaxed_by": "our DFT code", "cell": {"a": 4.014, "c": 5.669}, "sites": [["Ga", "1a", 0, 0, 0], ["Al", "1c", 0.5, 0.5, 0.5], ["As", "2g", 0, 0.5, 0.2507]], "starting_structure": "an ordered model of a disordered alloy, made by putting other elements into a structure from the Materials Project or the Crystallography Open Database and relaxing it with the learned potential PET-OMat"}, "defect_in_r²SCAN": {"supercell_vectors_Å": [[-4.014, -8.028, -5.669], [4.014, -8.028, 5.669], [-8.028, 4.014, 5.669]], "the_16_nearest_atoms_from_the_guest_by_charge_Å": {"+1": [["Ga", -2.16, -0.01, -1.49], ["Ga", 2.18, -0.01, -1.48], ["Al", 0.01, 2.16, 1.59], ["Al", 0.01, -2.16, 1.6], ["As", 0.01, 0.0, -2.81], ["As", -1.99, 2.0, 0.06], ["As", -2.01, -2.0, 0.08], ["As", 2.02, 2.01, 0.06], ["As", 2.01, -2.02, 0.07], ["As", 0.0, 0.0, 2.88], ["Al", -0.01, -2.02, -4.19], ["Ga", -1.97, -4.01, -1.33], ["Al", 0.0, 2.02, -4.2], ["Ga", -1.98, 4.01, -1.35], ["Ga", 1.99, 4.02, -1.36], ["Ga", 2.01, -4.02, -1.36]], "-1, not settled": [["As", -0.35, 0.0, -2.64], ["As", 1.66, 2.16, 0.4], ["Ga", -2.42, 0.0, -1.33], ["As", 1.64, -2.2, 0.43], ["Al", -0.35, 2.15, 1.81], ["Al", -0.36, -2.15, 1.83], ["Ga", 2.96, -0.02, -0.17], ["As", -2.33, -1.97, 0.29], ["As", -2.34, 1.96, 0.3], ["As", -0.33, 0.0, 3.11], ["Al", -0.41, -2.0, -3.96], ["Al", -0.41, 1.99, -3.97], ["Ga", 1.62, 4.02, -1.14], ["Ga", 1.65, -4.02, -1.13], ["As", 3.7, 0.0, -2.59], ["Al", 3.68, -2.0, 1.73]]}}}, "notes": {"on all the methods": ["Charges from +1 to −1 were calculated, in a supercell of 48 atoms whose images lie 10.6 Å apart. There, at one mean-value k-point, away from Γ, VASP relaxed 40 defect structures with PBEsol, and then, with r²SCAN, the best at each charge that the defect held. A relaxation stops, often at its first step in the second functional, once it is predicted to gain under 4 meV more in the first or 8 meV in the second (16 after its first step), and that gain is counted. One that runs out of steps may have up to 50 meV left. The size correction (after Kumagai and Oba) uses a static permittivity of 11.8. Of the structures in PBEsol, 24 began from random places, at charges of +1 and −1, and eight of these came to no usable end. Where PBEsol left other forms near the best there, the lowest few were relaxed in r²SCAN too. Last, two in PBEsol began from the best structure of a nearby charge. That stage found no clearly lower state that is counted.", "Only its likeliest places and some random ones were calculated, so a lower one may have been missed.", "A guest that takes a host atom's site, and leaves that atom between the others, can count as this defect too, but the search often misses such forms. The values aren't compared with those of the two as separate defects, which may cost less.", "Only the nearest neighbours are listed, so longer bonds may be left out.", "Every value leaves out spin–orbit coupling, which in r²SCAN narrows the host's gap by 0.10 eV (7%).", "The host was relaxed with its symmetry kept. On a coarser k-mesh that both codes took, VASP's gap with the supercell's PAW files differs from our DFT code's in HSE06 by −0.003 eV (−0.2%), and in DD-RSH-CAM by −0.003 eV (−0.2%).", "DD-RSH-CAM's share of exact exchange comes from the electronic permittivity in r²SCAN, and wasn't made self-consistent. Fitted to the screening in the random-phase approximation on r²SCAN's bands, its inverse range is 1.20 Å⁻¹.", "The search can still miss a lower structure. In 91 settled defects of a random sample, twelve further random starting structures at each charge that they held lowered the least energy at some Fermi level by over 0.1 eV in 11, in r²SCAN's first supercell. The median of those falls was 0.4 eV (17% of the gap), and the largest 1.9 eV. Counting unstable charges too, 27 of 424 states fell by over 0.1 eV. This record's values include no such further random structures.", "To scale any error here, 0.1 eV is 5.4% of this crystal's gap in HSE06. The tests and other runs of ours that the methods' notes cite mostly used earlier builds of the programs."], "on r²SCAN": ["Aligned by the mean electrostatic potential, HSE06's valence-band top lies 0.20 eV below r²SCAN's, and its conduction-band bottom 0.19 eV above r²SCAN's, whose gap is 1.45 eV with the supercell's settings. Unless it is said below, a deep level stays put while those edges move, so its depth changes by that edge's shift.", "With r²SCAN, VASP also relaxed the states that are stable or nearly so in a larger supercell, of 96 atoms whose images lie 13.9 Å apart, and corrected them likewise. That changed their energies by 0.00 eV at +1 and +0.03 eV at −1. In that cell they and the perfect crystal were last relaxed with four k-points in place of one, which by itself changed their energies by up to 0.05 eV. The results include those changes, while the structures are the first cell's. Any other charge takes the change of the nearest one that was repeated. Counting from the valence-band top, the first cell alone gave (+1/−1) at 1.80 eV. Not all of that is settled.", "At a charge of +1, it has 2 Ga at 2.63 Å, 2 Al at 2.68 Å and 6 As at 2.81 to 2.88 Å. At a charge of −1, it has 6 As at 2.66 to 3.13 Å, 2 Ga at 2.76 to 2.96 Å and 2 Al at 2.84 Å, and one Ga atom has moved 1.6 Å off its site.", "These energies put the crystal 4 meV per atom above its competing phases of other formulas, which is within the functional's error, so it is taken as level with them, which narrows the chemical potentials' range or fixes them. From its element at 0 K, whatever else that would form, it costs 0.63 eV less.", "At a charge of −1 the defect has more electrons than its kind usually holds. The extra electrons may be trapped on the host's atoms beside it, and no run shows whether they would be lower if trapped far away.", "At a charge of −1, but for the move of the conduction-band bottom to HSE06's, electrons are bound hardly more deeply than in the perfect crystal, if at all, and may lie on the host. So that charge isn't counted. Whether a charge more negative than +1 is stable isn't known, since that turns on an energy that this method can't give.", "These numbers aren't settled, and are only for information. With the Fermi level at the valence-band top, the formation energy came out at 4.08 eV at a charge of −1. Counted from the valence-band top, the runs put the level (+1/−1) at 1.82 eV.", "The chemical potentials rest on energies at 0 K in r²SCAN, by our DFT code, of the elements, the host and any competing phases, each relaxed within its symmetry and searched for lower magnetic states in small cells. Those phases were picked from lists of known and predicted crystals by earlier calculations and learned potentials' estimates, so one may have been missed. Unmeasured cells that seem to be only the host with a little of the guest weren't counted.", "The potentials depend on a compound of which our lists have no measured structure. If it isn't really so stable, the defect would usually cost less."], "on HSE06": ["Our DFT code then relaxed the perfect cell and two of the defect's structures in HSE06, on the same lattice. The perfect cell's atoms hardly moved. The valence-band top and the gap of 1.85 eV are HSE06's by our DFT code for the crystal's own cell, whose atoms were relaxed likewise, but on a k-mesh and with its symmetry kept. That hardly changed the gap.", "The study in r²SCAN has these doubts. At a charge of −1, but for the move of the conduction-band bottom to HSE06's, electrons are bound hardly more deeply than in the perfect crystal, if at all, and may lie on the host. So that charge isn't counted. Whether a charge more negative than +1 is stable isn't known, since that turns on an energy that this method can't give. The hybrid started only from its structures, so a level beside a charge of −1 isn't settled here either.", "At each structure's end our DFT code searched for a lower electronic state, with the net spin free. The atoms were held in that search, so it can miss a state that is lower only once they have moved. For the states that count it found none more than 0.03 eV lower.", "With r²SCAN, VASP also relaxed the states that are stable or nearly so in a larger supercell, of 96 atoms whose images lie 13.9 Å apart, and corrected them likewise. That changed their energies by 0.00 eV at +1 and +0.03 eV at −1. In that cell they and the perfect crystal were last relaxed with four k-points in place of one, which by itself changed their energies by up to 0.05 eV. HSE06 wasn't run in that cell, and its energies at those charges are given the same changes. Any other charge takes the change of the nearest one that was repeated.", "As the Fermi level rises through the gap, the defect's charge goes from +1 to 0. (+1/0) is shallow: no deeper state of its electron was found, and a hydrogen-like model with a calculated band mass of 0.17 free-electron masses binds it by roughly 0.017 eV. No negative state was found to be stable in the gap (though the crossing (+1/−1) lies only 0.01 eV inside the conduction band).", "Counting from the valence-band top, the study from r²SCAN's energies, in the same gap, has (+1/−1) at 1.82 eV. Not all of that study's levels are settled.", "At a charge of +1, it has 2 Ga at 2.62 Å, 2 Al at 2.67 Å and 6 As at 2.83 to 2.89 Å.", "At a charge of −1 it can rearrange, but the best such structure that was found misses being stable by 0.04 eV where it comes nearest: it has 6 As at 2.64 to 3.14 Å, 2 Ga at 2.77 to 2.95 Å and 2 Al at 2.85 Å, and one Ga atom has moved 1.6 Å away from it.", "The defect's own relaxation in HSE06 gained 0.00 eV at +1 and 0.01 eV at −1.", "A shallow level's depth isn't the hybrid's own, since the model takes the mass and permittivity that the study in r²SCAN used."], "on DD-RSH-CAM": ["Our DFT code then relaxed the perfect cell and two of the defect's structures in DD-RSH-CAM, on the same lattice. The perfect cell's atoms moved by up to 0.01 Å, which gained 0.01 eV, and the defect's structures were given the same moves beforehand. The valence-band top and the gap of 2.01 eV are DD-RSH-CAM's by our DFT code for the crystal's own cell, whose atoms were relaxed likewise, but on a k-mesh and with its symmetry kept. That narrowed the gap by 0.01 eV. DD-RSH-CAM's share of exact exchange falls from 100% at short range to 10% at long range, which is the inverse of the crystal's electronic permittivity, and is half way between at 0.4 Å.", "The study in r²SCAN has these doubts. At a charge of −1, but for the move of the conduction-band bottom to HSE06's, electrons are bound hardly more deeply than in the perfect crystal, if at all, and may lie on the host. So that charge isn't counted. Whether a charge more negative than +1 is stable isn't known, since that turns on an energy that this method can't give. The hybrid started only from its structures, so a level beside a charge of −1 isn't settled here either.", "A charge more negative than 0 would be unusual for this defect, and isn't counted.", "At each structure's end our DFT code searched for a lower electronic state, with the net spin free. The atoms were held in that search, so it can miss a state that is lower only once they have moved. For the states that count it found none more than 0.03 eV lower.", "With r²SCAN, VASP also relaxed the states that are stable or nearly so in a larger supercell, of 96 atoms whose images lie 13.9 Å apart, and corrected them likewise. That changed their energies by 0.00 eV at +1 and +0.03 eV at −1. In that cell they and the perfect crystal were last relaxed with four k-points in place of one, which by itself changed their energies by up to 0.05 eV. DD-RSH-CAM wasn't run in that cell, and its energies at those charges are given the same changes. Any other charge takes the change of the nearest one that was repeated.", "As the Fermi level rises through the gap, the defect's charge seems to go from +1 to −1. (+1/−1) isn't settled, and came out 1.93 eV above the valence-band top and 0.08 eV below the conduction-band bottom. It takes more than one electron at once, but there the charge 0 lies 0.06 eV higher by a hydrogen-like estimate, so near that a negative U isn't shown.", "Counting from the valence-band top, the study from r²SCAN's energies, in HSE06's gap of 1.8 eV, has (+1/−1) at 1.82 eV. That puts (+1/−1) 0.03 eV below HSE06's conduction-band bottom. Not all of that study's levels are settled.", "At a charge of +1, it has 2 Ga at 2.63 Å, 2 Al at 2.68 Å and 6 As at 2.82 to 2.88 Å. At a charge of −1, it has 6 As at 2.64 to 3.13 Å, 2 Ga at 2.77 to 2.94 Å and 2 Al at 2.84 Å, and one Ga atom has moved 1.6 Å away from it.", "The defect's own relaxation in DD-RSH-CAM gained 0.00 eV at +1 and 0.01 eV at −1.", "At a charge of −1 the defect has more electrons than its kind usually holds. The extra electrons may be trapped on the host's atoms beside it, and no run shows whether they would be lower if trapped far away."]}, "run_times": ["HSE06 single point, with a search for lower states, in our DFT code (48 atoms): 129 s on 8 vCPUs (AMD EPYC).", "HSE06 relaxation, with a search for lower states, in our DFT code, 3 runs (48 to 49 atoms): 156 to 262 s each on 8 vCPUs (AMD EPYC, Intel Xeon).", "HSE06 band edges of the host in our DFT code (4 atoms): 5 s on 16 vCPUs (AMD EPYC).", "HSE06 relaxation of the host's own cell in our DFT code (4 atoms): 9 s on 8 vCPUs (AMD EPYC).", "HSE06 band edges of the host in our DFT code (4 atoms): 15 s on 8 vCPUs (Intel Xeon).", "DD-RSH-CAM single point, with a search for lower states, in our DFT code (48 atoms): 525 s on 8 vCPUs (Intel Xeon).", "DD-RSH-CAM relaxation, with a search for lower states, in our DFT code, 3 runs (48 to 49 atoms): 253 to 482 s each on 8 vCPUs (AMD EPYC, Intel Xeon).", "DD-RSH-CAM band edges of the host in our DFT code (4 atoms): 6 s on 16 vCPUs (AMD EPYC).", "DD-RSH-CAM relaxation of the host's own cell in our DFT code (4 atoms): 11 s on 8 vCPUs (AMD EPYC).", "DD-RSH-CAM band edges of the host in our DFT code (4 atoms): 22 s on 8 vCPUs (Intel Xeon).", "HSE06 single point of a reference in our DFT code (1 atoms): 14 s on 8 vCPUs (AMD EPYC).", "r²SCAN single point, with a search for lower states, in our DFT code, 3 runs (48 to 49 atoms): 24 to 30 s each on 8 vCPUs (AMD EPYC).", "r²SCAN single point of a reference in our DFT code (1 atoms): 5 s on 8 vCPUs (Intel Xeon)."]}